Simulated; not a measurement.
{"formula": "Y2ZnS4", "space_group": "Pnma", "property": "point defect", "of": {"defect": "Zn on Y's site", "site": ["Y", "4a", 0, 0, 0]}, "method": {"name": "r²SCAN supercell at one k-point, searched from several starting structures in PBEsol, corrected for its size, and set against HSE06's band edges", "program": "VASP 6.6.1, with our DFT code for the band edges and the permittivity, and pydefect 0.10.1 for the correction", "known_error": "This sort of defect wasn't checked systematically, but donors' levels deeper than 0.1 eV were 0.4 eV from measured ones on average, and anion vacancies' 0.6 eV, and localised holes were up to 0.8 eV too deep; formation energies were 0.5 eV off for Schottky and Frenkel pairs, nearly all in halides, and a like calculation of neutral oxygen vacancies was 0.8 eV off."}, "notes": ["This Zn has no valence electron left to give once the defect's charge is −1, so at +3 the further holes are on the host's atoms. Only the nearest neighbours are listed, so longer bonds may be left out. HSE06 often makes so wide a gap too narrow, by a few tenths of an eV or, in the widest, by over 2 eV, so levels may lie further from one edge or both than is given, and one just inside the true gap may be missed. The edges' error also passes into the formation energies of charged states, and of those with a shallow or localised carrier.", "The remaining notes are on the crystal's structure and ground state.", "The gap in r²SCAN is typically 20 to 30% too narrow, by our tests."], "caution": "The crystal's structure or ground state is in some doubt; see the notes after the results.", "structure": {"cell": {"a": 13.518, "b": 7.892, "c": 6.306}, "sites": [["Y", "4a", 0, 0, 0], ["Y", "4c", 0.2336, 0.25, 0.4947], ["Zn", "4c", 0.4081, 0.25, 0.912], ["S", "4c", 0.0687, 0.25, 0.7414], ["S", "4c", 0.4096, 0.25, 0.2738], ["S", "8d", 0.1679, 0.5158, 0.2463]], "relaxed_in": "r²SCAN", "starting_structure": "a calculated one from the Materials Project"}, "values": {"host_band_gap_eV": 3.38, "stable_charges": [3, 0, -1], "transition_levels": [{"charges": "+3/0", "above_valence_band_eV": 0.58, "below_conduction_band_eV": 2.8}, {"charges": "0/-1", "above_valence_band_eV": 0.72, "below_conduction_band_eV": 2.66, "kind": "hole localised at the defect"}], "formation_energy_with_fermi_level_at_valence_band_top_eV": {"+3": 0.18, "+2": 0.86, "+1": 1.55, "0": 1.93, "-1": 2.65}, "formation_energy_with_fermi_level_in_mid_gap_eV": 0.96, "growth_for_these_energies": {"favours_the_defect": "most", "chemical_potentials_from_elements_at_0_K_eV": {"Zn": -1.96, "Y": -6.02}, "in_equilibrium_with": ["the phases into which the crystal would decompose, in its place", "elemental S", "solid Y₂S₃ (structure by analogy)", "solid ZnS from the Materials Project"]}, "opposite_growth": {"chemical_potentials_from_elements_at_0_K_eV": {"Zn": 0.0, "Y": -3.08}, "in_equilibrium_with": ["the phases into which the crystal would decompose, in its place", "elemental Zn", "solid Y₂S₃ (structure by analogy)", "solid ZnS from the Materials Project"], "adds_to_formation_energy_eV": 0.98}, "unpaired_electrons": {"+3": 0, "0": 1, "-1": 0}, "capture_of_a_carrier": {"charge_before": 0, "captures": "electron", "zero_phonon_line_eV": 2.66, "relaxation_energy_eV": 0.61, "mean_phonon_energy_meV": 23, "huang_rhys_factor": 26.3, "classical_barrier_to_nonradiative_capture_eV": 1.71, "emission_peak_if_radiative_eV": 2.05, "emission_width_at_300_K_eV": 0.43}}, "ground_state": {"method": "r²SCAN", "program": "our DFT code", "energy_above_hull_meV_per_atom": 17, "magnetic_order": "none"}, "notes_on_the_results": {"notes": ["Charges from +3 to −1 were calculated, in a supercell of 56 atoms whose images lie 10.1 Å apart. There, at one mean-value k-point, away from Γ, VASP relaxed 19 defect structures with PBEsol, and then, with r²SCAN, the best at each charge that the defect held. A relaxation stops, often at its first step in the second functional, once it is predicted to gain under 4 meV more in the first or 8 meV in the second, and that gain is counted. One that runs out of steps may have up to 50 meV left. The size correction (after Kumagai and Oba) uses a static permittivity of 11.8 to 14.0 by axis. Of two sites it is on the one that is lowest at a charge of −1, by 0.24 eV in PBEsol. Its other charges were started only there, and on another site its levels may differ.", "Aligned by the mean electrostatic potential, HSE06's valence-band top lies 0.39 eV below r²SCAN's, and its conduction-band bottom 0.21 eV above r²SCAN's, whose gap is 2.78 eV with the supercell's settings. Unless it is said below, a deep level stays put while those edges move, so its depth changes by that edge's shift.", "The level (+3/0) takes more than one electron at once (negative U), and there the charge +2 lies 0.10 eV higher and +1 lies 0.20 eV higher. At the level (0/−1) the hole is localised on a single S (one with 2 Y and 2 Zn neighbours). Its energy is taken from the orbital that it empties, in the distorted cell with that orbital filled, since r²SCAN would spread it out, and moves with the valence-band top from r²SCAN to HSE06.", "At a charge of −1, it has 6 S at 2.57 to 2.65 Å, where Y had 6 S at 2.72 to 2.75 Å. At a charge of +3, it has 4 S at 2.26 to 2.41 Å, where Y had 6 S at 2.72 to 2.75 Å (of which 2 S are now 3.44 to 3.49 Å away), and lies 1.1 Å off the site, and one S atom has moved 2.4 Å towards the defect's site, and two S have formed a bond of 2.06 Å. At a charge of 0 the defect has the localised hole. 67% of its orbital is on one S, with 6% on another S nearby. The first S's 2 bonds to Zn, of 2.34 to 2.63 Å, lengthen by between 0.01 and 0.92 Å, and its 2 bonds to Y, of 2.73 to 2.77 Å, lengthen by 0.06 Å. The S moves 0.52 Å relative to those neighbours.", "At a charge of +1 it or the atoms near it can rearrange, but the best such structure that was found misses being stable by 0.20 eV where it comes nearest: it has 4 S at 2.33 to 2.36 Å, where Y had 6 S at 2.72 to 2.75 Å (of which 2 S are now 3.48 to 3.67 Å away), and lies 0.7 Å off the site, and one S atom has moved 2.6 Å off its site, and two S have formed a bond of 2.10 Å.", "These energies put the crystal 17 meV per atom above its competing phases of other formulas, which is within the functional's error, so it is taken as level with them, which narrows the chemical potentials' range or fixes them.", "At a charge of 0 the defect can capture an electron from the conduction-band bottom, which frees 2.66 eV. The atoms then move, by 6.0 amu^½ Å in mass-weighted distance, and give 0.61 eV to phonons, so the emission peaks at 2.05 eV. Of that relaxation, 0.16 eV is the correction for the cell's size, mostly for the ions' polarisation beyond it. The motion and its forces are only those within the cell. By the forces that set off that motion, the phonons' mean energy is 23 meV, and so the Huang–Rhys factor is 26. That makes the band 0.28 eV wide at half its height in the cold, and 0.43 eV at 300 K. The two states' parabolas cross 1.7 eV up, which is the classical barrier to capture without light. Any error in HSE06's gap passes into these energies. Stiff modes rule the phonons' mean energy, so the Huang–Rhys factor is a lower bound. In our tests in GaN, this method's emission peaks were 0.15 to 0.9 eV too low.", "With the Fermi level less than 0.73 eV below the conduction-band bottom its energy is below zero, so it would form until it had pushed the Fermi level back.", "The remaining notes are on the crystal's structure and ground state.", "Learned potentials relaxed some other structures of this formula and put them higher, and DFT didn't calculate them, so one may still be lower."]}, "run_times": {"this_property": ["Our DFT code, r²SCAN single point (28 atoms, 18 k-points): 12 s on 4 vCPUs (AMD EPYC 9R45).", "Our DFT code, HSE06 single point (28 atoms, 18 k-points): 1.9 min on 32 vCPUs (AMD EPYC).", "Our DFT code, r²SCAN single point with band energies (28 atoms, 32 k-points, bands at 4 k-points): 35 s on 4 vCPUs (Intel Xeon 6975P-C).", "Our DFT code, r²SCAN DFPT Γ-point phonons, permittivity and Born charges with their ground state (28 atoms, 24 k-points, further k-points of its own for the field's response): 6.5 min on 16 vCPUs (AMD EPYC).", "pydefect, finite-size charge corrections, 29 runs: 2 to 4 s each on 4 vCPUs, summing to 69 s.", "Its runs, timed or not, include those on the perfect crystal, and any on an element, but not those behind its hull of competing phases."]}}